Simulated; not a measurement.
{"formula": "CaMg2SbAs", "space_group": "P3m1", "property": "second-order optical susceptibility", "method": {"name": "r²SCAN perturbation theory to third order, for the electrons at low frequency with the ions held, on the structure from r²SCAN+rVV10", "program": "The DFT code, with our own scripts for the figures over directions", "known_error": "In our tests on CdTe, ZnGeP₂, GaAs and ZnO, whose gaps in r²SCAN are under 1.5 eV, the largest entries were 1.2, 1.2, 1.35 and 3.2 times those measured with infrared light (ZnO's by Zu et al., arXiv:2304.14532), and a smaller entry was far rougher."}, "notes": ["The response has local fields but no excitons, and keeps r²SCAN's own gap, which is about 1.5 eV on its k-mesh, though a mesh can miss the band edges.", "d is half of χ⁽²⁾, in Voigt's notation with x along a and z along c. Symmetry, and Kleinman's at low frequency, gives the entries that aren't listed, and all change sign in the inverted crystal.", "A powder's d is Kurtz and Perry's root mean square over orientations, which ignores phase matching. The largest d is a size, without its sign.", "The values leave out spin–orbit coupling.", "The remaining notes are on the crystal's structure and ground state.", "The gap in r²SCAN+rVV10 is typically 20 to 30% too narrow, by our tests.", "With spin–orbit coupling a gap in r²SCAN+rVV10 is usually too narrow, so it needn't be nearer the real one than the gap without."], "values": {"powder_d_pm_per_V": 10.6, "largest_d_with_pump_and_harmonic_polarised_alike_pm_per_V": 13.7, "light_polarised_for_that_d": "at θ = 54° from z and φ = 30° from x", "d_pm_per_V": {"d33": -12.1, "d22": 8.43, "d31": -5.88}, "refractive_indices_for_light_polarised": {"across c": 2.877, "along c": 2.945}, "miller_ratio_pm_per_V": 0.026}, "structure": {"cell": {"a": 4.494, "c": 7.31}, "sites": [["Ca", "1a", 0, 0, 0], ["Mg", "1b", "1/3", "2/3", 0.3447], ["Mg", "1c", "2/3", "1/3", 0.6075], ["Sb", "1b", "1/3", "2/3", 0.7442], ["As", "1c", "2/3", "1/3", 0.2387]], "relaxed_in": "r²SCAN+rVV10", "starting_structure": "a calculated one from the Open Quantum Materials Database"}, "ground_state": {"method": "r²SCAN+rVV10", "program": "dft", "energy_above_hull_meV_per_atom": 24, "magnetic_order": "none"}, "notes_on_the_results": {"notes": ["Miller's ratio is the powder's d over the cube of the mean linear susceptibility. The run bounds its own numerical error at 0.01 pm/V in an entry of d."]}, "run_times": {"this_property": ["r²SCAN DFPT Raman tensors and χ⁽²⁾ with their ground state (5 atoms, 100 k-points, 486-point k-mesh for the density and further k-points of its own for the field's response): 2.7 min on 16 vCPUs (AMD EPYC)."]}}